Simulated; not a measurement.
{"formula": "CsSbSe2", "space_group": "P2_1/c", "property": "surface energy and band edges", "of": {"face": "(0 1 0)", "termination": "half a plane of Se, with Sb at 0.80 Å, Se at 1.81 Å, Cs at 1.90 Å, Cs at 3.15 Å, Se at 3.24 Å, Sb at 4.25 Å, 2 Se at 5.07 Å and Sb at 5.89 Å beneath it as cut"}, "method": {"name": "r²SCAN+rVV10 on a slab, with HSE06 for the band edges that are marked so", "program": "dft", "known_error": "In our tests on ten faces, ionisation energies were on average 0.4 eV off in HSE06 and 0.8 in r²SCAN, and up to 1.1 and 1.7 too low (MgO), and seven faces' affinities 0.3 and 0.4 eV off on average, and up to 0.9 and 1.2; the surface energy is untested."}, "notes": ["The band edges are the crystal's own, and leave out the face's states in the gap.", "The cut leaves half of one plane on each side, and a face that ends in a whole plane can have very different values.", "The cut breaks 10.9 Cs–Se (3.65 to 3.94 Å) and 3.6 Sb–Se (2.81 Å) bonds per nm², for the two new faces together.", "The slab is bare and stoichiometric. A learned potential (PET-OMat) chose its cut and starting positions, from which r²SCAN+rVV10 relaxed it, with its middle held. A reconstruction may have been missed.", "The values leave out spin–orbit coupling.", "The remaining notes are on the crystal's structure and ground state.", "A measured crystal that otherwise matches it is reported with a distortion to a lower symmetry, which the calculated one lacks.", "The gap in r²SCAN+rVV10 is typically 20 to 30% too narrow, by our tests."], "structure": {"cell": {"a": 7.571, "b": 10.191, "c": 7.477, "beta": 102.74}, "sites": [["Cs", "4e", 0.1655, 0.0614, 0.2881], ["Sb", "4e", 0.4096, 0.6692, 0.369], ["Se", "4e", 0.1724, 0.7476, 0.5453], ["Se", "4e", 0.3233, 0.07, 0.7964]], "relaxed_in": "r²SCAN+rVV10", "starting_structure": "a calculated one from the Materials Project", "slab": {"atoms": 48, "thickness_A": 30.6, "surface_cell": {"a": 7.48, "b": 7.57, "gamma": 102.7}}}, "values": {"surface_energy_J_per_m2": 0.3, "ionisation_energy_eV": 5.67, "electron_affinity_eV": 4.13, "ionisation_energy_hse06_eV": 5.93, "electron_affinity_hse06_eV": 4.0, "gap_at_face_eV": 1.41, "filled_surface_states_above_valence_top_eV": 0.13, "tensile_surface_stress_averaged_over_directions_N_per_m": 0.1, "outer_atoms_move_out_from_slab_middle_A": {"Se": -0.1}}, "ground_state": {"method": "r²SCAN+rVV10", "program": "dft", "energy_above_hull_meV_per_atom": 0, "magnetic_order": "none"}, "run_times": {"this_property": ["The learned potential PET-OMat, first guess at the structure, which DFT may not use (16 atoms): 12 s on 4 vCPUs (AMD EPYC).", "The learned potential PET-OMat, screening and relaxations of candidate slabs, 3 runs (at most 128 atoms): from 73 s (1 face) to 10 min (16 faces) on 16 vCPUs, summing to 13 min.", "r²SCAN+rVV10 relaxation in a fixed cell, 6 runs (cell with vacuum): from 36 s (48 atoms, 6 k-points, 6 steps) to 67 s (32 atoms, 6 k-points, 6 steps) on 16 vCPUs (AMD EPYC), summing to 4.8 min.", "r²SCAN+rVV10 relaxation in a fixed cell, 2 runs (32 atoms, cell with vacuum): 1.8 min (6 k-points, 8 steps) and 1.9 min (9 k-points, 6 steps) on 4 vCPUs (AMD EPYC).", "r²SCAN+rVV10 single point, 7 runs: from 11 s (16 atoms, 3×3×3 k-mesh) to 2.4 min (32 atoms, 6 k-points, cell with vacuum) on 4 vCPUs, summing to 6.6 min.", "r²SCAN+rVV10 single point, 8 runs (cell with vacuum): from 11 s (32 atoms, 2 k-points) to 39 s (48 atoms, 9 k-points) on 16 vCPUs (AMD EPYC), summing to 2.9 min.", "r²SCAN+rVV10 single point with band energies, 4 runs (48 atoms, cell with vacuum): from 55 s (6 k-points, bands at 14 k-points) to 1.9 min (9 k-points, bands at 20 k-points) on 16 vCPUs (AMD EPYC), summing to 5.1 min.", "r²SCAN+rVV10 single point with band energies, 2 runs (16 atoms, bands at 1 k-point): 11 s (12 k-points) and 13 s (20 k-points) on 4 vCPUs (AMD EPYC).", "HSE06 single point with band energies (16 atoms, 20 k-points, bands at 2 k-points): 26 s on 32 vCPUs (AMD EPYC).", "HSE06 single point, 4 runs (32 atoms, cell with vacuum): from 44 s (2 k-points) to 74 s (4 k-points) on 16 vCPUs (AMD EPYC), summing to 4.1 min.", "Together these used 8.8 vCPU-hours.", "These runs were for 4 cuts of its faces together."]}}